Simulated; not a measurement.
{"formula": "CsSr2OsO5", "space_group": "Immm", "property": "relaxed structure and formation energy", "method": {"name": "r²SCAN", "program": "dft", "known_error": "On oxides and halides in our tests, it missed measured formation enthalpies by 0.07 eV per atom and volumes by 1% on average. Its competing phases and elements may have used any of our builds. Put on one zero, their energies agreed within 0.13 meV per atom in nine of ten, but about one magnetic run in fifty ended in another state."}, "notes": ["A learned potential took the relaxation's first steps, and DFT finished it. No distortion of lower symmetry was looked for, except any that an order of spins or orbitals brings, so the crystal may be unstable against one.", "The values with spin–orbit coupling rest on a further run, with no atom moved and the spins started along c. All the others leave it out.", "The hull is built from a list of measured and predicted phases of these elements, in the same method. Most of those were relaxed by a learned potential and then loosely by DFT, which in a few left the potential's cell as it was.", "In our tests the cohesive energies of 22 transition metals missed by 0.4 eV per atom on average, and a compound carries its elements' errors in proportion.", "A label such as O1 counts that element's sites, in the structure's order.", "The formation energy is relative to bcc Cs, fcc Sr (ferromagnetic in r²SCAN, unlike the real metal; the moments lower that metal by about 8 meV per Sr atom), hcp Os and O₂ molecules.", "Our list of phases has no other structure of this formula, so none was compared.", "Its gap is called direct or indirect in the zone of the magnetic cell, which is twice as large as the crystal's primitive cell and folds its bands.", "With spin–orbit coupling a gap in r²SCAN is usually too narrow, so it needn't be nearer the real one than the gap without.", "The magnetic orders were compared without spin–orbit coupling, which is strong on Os, and can change which is lowest.", "r²SCAN can choose the wrong magnetic order, or give one to a crystal that really has none."], "caution": "Some of these results are doubtful; see the notes after them.", "values": {"formation_energy_eV_per_atom": -2.191, "energy_above_hull_meV_per_atom": 0, "cohesive_energy_eV_per_atom": 5.15, "band_gap_eV": 1.31, "gap_is_direct": false, "least_direct_gap_eV": 1.38, "density_g_per_cm3": 6.72, "volume_Å3_per_atom": 15.88, "magnetic_order": "antiferromagnetic", "kind_of_order_is_decided_in_this_method": true, "net_moment_μB_per_formula_unit": 0.0, "formation_energy_with_spin_orbit_eV_per_atom": -2.193, "band_gap_with_spin_orbit_eV": 1.1, "dimensions_of_bonding": 3, "is_polar": false, "nearest_neighbours_Å": {"Os–O": 1.97, "Sr–O": 2.5, "Cs–O": 3.1}, "neighbours": {"Cs": "10 O (8 at 3.10 and 2 at 3.20 Å)", "Sr": "7 O (2 at 2.50, 1 at 2.54 and 4 at 2.60 Å)", "Os": "6 O (2 at 1.97 and 4 at 1.99 Å) [OsO₆ octahedron, angles 84 to 96°]", "O1": "2 Os at 1.97 Å (180° apart), 2 Sr at 2.54 Å and 2 Cs at 3.20 Å", "O2": "1 Os at 1.99 Å, 3 Sr (1 at 2.50 and 2 at 2.60 Å) and 2 Cs at 3.10 Å"}, "shortest_distances_of_other_pairs_Å": {"Sr–Os": 3.21, "Cs–Sr": 3.7, "Cs–Os": 3.76, "Sr–Sr": 3.8, "Cs–Cs": 3.94, "Os–Os": 3.94}, "lowest_mixture_of_other_formulas": [{"formula": "Sr3OsO6", "space_group": "P-1", "share_of_atoms": 0.494, "formation_energy_eV_per_atom": -2.449, "structure_is_by_analogy": true}, {"formula": "Cs3OsO5", "space_group": "Cmcm", "share_of_atoms": 0.333, "formation_energy_eV_per_atom": -1.586, "structure_is_by_analogy": true}, {"formula": "SrO", "space_group": "Fm-3m", "share_of_atoms": 0.148, "formation_energy_eV_per_atom": -2.976, "structure_is_from": "the Materials Project"}, {"formula": "Os", "share_of_atoms": 0.025}], "energy_above_that_mixture_meV_per_atom": -12}, "structure": {"cell": {"a": 3.939, "b": 6.403, "c": 11.328}, "sites": [["Cs", "2a", 0, 0, 0], ["Sr", "4j", 0.5, 0, 0.276], ["Os", "2c", 0.5, 0.5, 0], ["O", "2d", 0.5, 0, 0.5], ["O", "8l", 0, 0.2068, 0.3691]], "relaxed_in": "r²SCAN", "before_relaxation": {"source": "a calculated one from the Alexandria database", "space_group": "Immm", "cell": {"a": 3.907, "b": 6.464, "c": 11.549}, "sites": [["Cs", "2a", 0, 0, 0], ["Sr", "4j", 0.5, 0, 0.2764], ["Os", "2c", 0.5, 0.5, 0], ["O", "2d", 0.5, 0, 0.5], ["O", "8l", 0, 0.2084, 0.3689]]}}, "notes_on_the_results": {"notes": ["Through its 7 O, Sr shares faces with 2 Os, edges with 6 Sr, and corners with 1 Sr and 2 Os. Through its 6 O, Os shares faces with 4 Sr, and corners with 4 Sr and 2 Os (Os–O–Os 180°). That count leaves out Cs.", "Without a U, the gap in r²SCAN of a compound with moments on an open d shell can be several times too narrow."]}, "run_times": {"relaxation_and_ground_state": ["The learned potential PET-MAD, first guess at the structure, which DFT may not use (9 atoms): 14 s on 4 vCPUs (AMD EPYC).", "r²SCAN single point, 11 runs: from 9 s (9 atoms, 96 k-points, light settings) to 34 s (9 atoms, 360 k-points, spin-polarised) on 4 vCPUs (Intel Xeon), summing to 3.4 min.", "r²SCAN single point, 2 runs (spin-polarised): 14 s (36 atoms, 24 k-points, light settings) and 17 s (18 atoms, 150 k-points) on 16 vCPUs (Intel Xeon).", "r²SCAN relaxation, 2 runs (spin-polarised): 13 s (18 atoms, 36 k-points, 6 steps) and 19 s (9 atoms, 300 k-points, 7 steps) on 16 vCPUs (Intel Xeon).", "r²SCAN single point with band energies, 3 runs (18 atoms, 150 k-points, spin-polarised): from 27 s (bands at 77 k-points) to 34 s (bands at 47 k-points) on 16 vCPUs (Intel Xeon), summing to 89 s.", "r²SCAN single point with band energies (18 atoms, 3×3×3 k-mesh, bands at 10 k-points, spin-polarised): 13 s on 4 vCPUs (Intel Xeon).", "r²SCAN+SOC single point with band energies, 2 runs (18 atoms, 3×3×3 k-mesh): 13 s (with a search for the band edges over many further k-points) and 33 s (bands at 10 k-points) on 16 vCPUs.", "Together these used 68 vCPU-minutes."]}}